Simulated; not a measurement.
{"material": "amorphous Si₅₆B₂₃P₁₆Ge₅ oxide", "family": "silicate glasses and oxynitrides", "design": {"base": "Si", "second": "B", "second_percent": 23, "third": "P", "third_percent": 16, "fourth": "Ge", "fourth_percent": 5, "nitrogen": 0}, "nominal_atomic_percent": {"B": 7.76, "Ge": 1.69, "O": 66.27, "P": 5.4, "Si": 18.89}, "method": "One cell of this glass, which learned potentials quenched from the melt and DFT then relaxed. One cell's values scatter about the glass's. Springs kept the hot anions from pairing. So fast a quench leaves more disorder than a real glass has, and the composition may really crystallise or unmix. VASP then calculated the cells in r²SCAN+rVV10 at one k-point, without spin. A cell counts as relaxed if no force is over 0.15 eV/Å. A learned potential proposes how the ions follow a strain or a field, and directions in which it slides are pinned. That can leave one cell's modulus a fifth too high. The moduli are Voigt's averages, an upper bound. Neighbours are counted within 1.32 times the cation's usual distance to its three nearest anions, and their means are over the cations. The mean bond length averages each kind of bond's median. The formation energy is from the elements' crystals and molecules, whose runs had their own cutoff and k-meshes, with no correction. The electrons' responses are plain r²SCAN's. The spectrum is of independent electrons on a finer mesh, with the empty bands raised by HSE06's shift. Tauc's line is fitted where α is 30,000 to 200,000 per cm, and no gap is given where it ends well below the cells' lowest transitions. The index is at 633 nm, from ε∞ in a finite field, with that spectrum's dispersion.", "check_against_measurements": {"summary": "Against measurements on dense films and bulk glasses of oxides and oxynitrides, this method's mean error, and its root-mean-square error in a change, were: density 1% low and 5% (45 cases); Young's modulus 18% low and 21% (29 cases); index 1% high and 3% (34 cases); dielectric constant κ 3% low and 37% (76 cases); Tauc gap 13% low and 23% (31 cases, and 1 with no value). Over amorphous materials of all sorts, they were 1% high and 2% for 50 bond lengths, and 1% high and 13% for 53 coordination numbers. No formation energy or thermal conductivity was compared.", "properties": {"density": {"bar": "met", "least_change_taken_as_resolved": "12%"}, "Young's modulus": {"bar": "missed, with an error in a change of 21% (23% among films), against a bar of 11% and 64% for predicting no change", "least_change_taken_as_resolved": "26%"}, "refractive index": {"bar": "missed, with an error in a change of 4.1% among films, against a bar of 3.5% and 19% for predicting no change", "least_change_taken_as_resolved": "7%"}, "dielectric constant κ": {"bar": "missed, with an error in a change of 37% (45% among films), against a bar of 15% and 90% for predicting no change", "least_change_taken_as_resolved": "45%"}, "Tauc gap": {"bar": "missed, with an error in a change of 23%, against a bar of 9% and 39% for predicting no change", "least_change_taken_as_resolved": "26%"}, "mean bond length": {"bar": "missed, with an error in a change of 2.7% among films, against a bar of 2% and 22% for predicting no change", "least_change_taken_as_resolved": "4%"}, "mean coordination number": {"bar": "missed, with an error in a change of 13% (15% among films), against a bar of 10% and 69% for predicting no change", "least_change_taken_as_resolved": "17%"}}}, "atoms_in_the_cell": {"B": 8, "Ge": 1, "O": 67, "P": 6, "Si": 19}, "density_g_per_cm3": 2.209, "youngs_modulus_gpa": 48.905, "mean_coordination": 3.824, "mean_bond_length_angstrom": 1.562, "formation_energy_ev_per_atom": -2.668, "bulk_modulus_gpa": 26.699, "shear_modulus_gpa": 20.467, "failures": [], "structure_from_the_learned_potential": {"cubic_cell_side_angstrom": 11.346, "positions_angstrom": {"B": [[1.084, 10.182, 5.466], [4.532, 2.079, 3.532], [5.261, 9.382, 0.18], [4.102, 4.453, 3.703], [6.291, 9.688, 2.607], [5.39, 5.398, 5.721], [10.814, 10.379, 1.193], [10.444, 4.9, 8.284]], "Ge": [[8.447, 6.646, 9.281]], "O": [[8.449, 7.78, 7.732], [4.465, 8.375, 11.031], [9.51, 3.955, 2.387], [7.844, 1.12, 4.807], [2.306, 6.452, 7.073], [8.664, 1.648, 11.01], [1.591, 9.716, 6.655], [10.382, 7.855, 6.052], [6.676, 8.701, 3.513], [6.855, 6.176, 8.696], [6.697, 5.086, 6.176], [1.933, 10.649, 4.475], [8.369, 8.204, 10.261], [6.677, 2.37, 6.916], [3.951, 1.173, 10.303], [8.606, 3.442, 5.653], [10.618, 1.345, 9.302], [4.413, 1.77, 7.791], [4.781, 6.424, 6.314], [1.905, 8.156, 10.623], [6.475, 10.977, 2.964], [10.8, 0.206, 0.371], [8.51, 5.518, 10.666], [9.912, 6.282, 3.315], [8.093, 1.524, 2.236], [7.891, 5.894, 1.771], [10.76, 10.584, 2.57], [8.996, 9.346, 3.909], [9.788, 3.694, 8.425], [0.609, 9.515, 0.83], [10.841, 8.818, 10.068], [2.907, 7.891, 1.859], [5.553, 10.422, 10.695], [4.276, 6.131, 8.895], [9.062, 5.735, 6.233], [11.277, 7.029, 0.468], [0.604, 5.876, 5.11], [9.105, 10.611, 9.905], [2.118, 3.933, 6.289], [9.508, 9.505, 0.752], [6.142, 1.315, 0.566], [9.069, 1.403, 7.209], [7.919, 7.617, 5.307], [5.656, 3.834, 8.949], [1.183, 5.951, 2.66], [5.882, 2.169, 3.442], [0.268, 4.921, 7.61], [3.974, 10.659, 6.049], [7.865, 5.141, 4.018], [3.707, 5.572, 3.068], [3.762, 3.193, 3.309], [5.916, 5.534, 11.045], [2.395, 1.426, 5.887], [0.142, 8.209, 3.61], [7.262, 3.599, 0.733], [5.74, 9.256, 1.451], [2.062, 2.101, 8.452], [3.789, 8.494, 7.657], [3.961, 0.876, 3.827], [11.105, 10.242, 5.202], [4.941, 4.558, 4.784], [3.0, 5.998, 0.47], [0.096, 2.259, 6.875], [7.241, 10.023, 5.686], [6.387, 1.276, 9.345], [10.019, 6.097, 8.733], [3.04, 10.906, 8.491]], "P": [[9.057, 7.391, 6.415], [8.923, 5.232, 2.749], [7.678, 9.071, 4.68], [0.474, 8.272, 11.277], [8.038, 4.836, 5.511], [9.409, 9.26, 10.597]], "Si": [[2.641, 6.267, 2.072], [5.823, 2.364, 8.274], [5.497, 0.689, 10.586], [9.841, 0.661, 10.535], [7.594, 2.041, 0.793], [3.15, 7.636, 0.237], [7.074, 1.063, 3.389], [0.152, 6.604, 3.72], [10.622, 9.583, 3.804], [3.119, 9.899, 7.219], [3.31, 1.125, 8.797], [3.108, 0.255, 5.033], [1.697, 2.47, 6.884], [5.647, 5.403, 9.423], [7.373, 5.143, 0.357], [3.785, 6.884, 7.525], [10.268, 2.192, 7.976], [1.301, 5.346, 6.473], [8.015, 1.95, 6.151]]}}, "structure_relaxed_by_dft": {"cubic_cell_side_angstrom": 11.361, "positions_angstrom": {"B": [[1.095, 10.189, 5.47], [4.543, 2.09, 3.555], [5.269, 9.401, 0.181], [4.106, 4.471, 3.708], [6.303, 9.706, 2.609], [5.402, 5.412, 5.741], [10.824, 10.397, 1.196], [10.453, 4.905, 8.291]], "Ge": [[8.455, 6.659, 9.286]], "O": [[8.465, 7.773, 7.732], [4.466, 8.391, 11.051], [9.514, 3.959, 2.4], [7.855, 1.12, 4.812], [2.323, 6.436, 7.076], [8.67, 1.645, 11.015], [1.598, 9.73, 6.665], [10.388, 7.864, 6.044], [6.701, 8.714, 3.512], [6.865, 6.171, 8.705], [6.713, 5.08, 6.18], [1.947, 10.651, 4.476], [8.38, 8.227, 10.255], [6.684, 2.377, 6.916], [3.962, 1.178, 10.306], [8.614, 3.445, 5.672], [10.635, 1.344, 9.31], [4.415, 1.777, 7.794], [4.81, 6.438, 6.354], [1.902, 8.18, 10.638], [6.487, 10.994, 2.97], [10.803, 0.208, 0.372], [8.523, 5.553, 10.691], [9.926, 6.279, 3.318], [8.101, 1.522, 2.23], [7.899, 5.892, 1.787], [10.763, 10.593, 2.572], [9.007, 9.365, 3.931], [9.794, 3.694, 8.424], [0.602, 9.531, 0.824], [10.849, 8.814, 10.091], [2.897, 7.911, 1.858], [5.565, 10.439, 10.709], [4.281, 6.134, 8.919], [9.073, 5.745, 6.231], [11.312, 7.044, 0.485], [0.607, 5.885, 5.11], [9.125, 10.623, 9.92], [2.106, 3.927, 6.287], [9.512, 9.508, 0.75], [6.148, 1.326, 0.553], [9.074, 1.401, 7.219], [7.931, 7.631, 5.31], [5.669, 3.837, 8.951], [1.185, 5.966, 2.656], [5.898, 2.178, 3.456], [0.258, 4.929, 7.604], [3.982, 10.659, 6.064], [7.888, 5.146, 4.033], [3.711, 5.588, 3.063], [3.779, 3.207, 3.318], [5.926, 5.534, 11.062], [2.39, 1.404, 5.907], [0.132, 8.217, 3.612], [7.29, 3.605, 0.726], [5.746, 9.278, 1.455], [2.062, 2.109, 8.456], [3.778, 8.497, 7.683], [3.979, 0.888, 3.863], [11.126, 10.253, 5.205], [4.929, 4.59, 4.802], [3.008, 6.017, 0.463], [0.088, 2.254, 6.88], [7.235, 10.028, 5.688], [6.395, 1.272, 9.342], [10.029, 6.097, 8.75], [3.042, 10.927, 8.501]], "P": [[9.069, 7.396, 6.413], [8.932, 5.235, 2.76], [7.688, 9.083, 4.686], [0.474, 8.287, 11.294], [8.052, 4.837, 5.524], [9.417, 9.272, 10.611]], "Si": [[2.645, 6.28, 2.07], [5.829, 2.365, 8.277], [5.506, 0.69, 10.587], [9.854, 0.667, 10.542], [7.603, 2.043, 0.787], [3.148, 7.656, 0.236], [7.087, 1.066, 3.391], [0.151, 6.61, 3.718], [10.631, 9.594, 3.813], [3.123, 9.908, 7.24], [3.31, 1.133, 8.804], [3.118, 0.246, 5.047], [1.69, 2.463, 6.885], [5.655, 5.402, 9.439], [7.389, 5.152, 0.36], [3.791, 6.888, 7.548], [10.276, 2.189, 7.983], [1.3, 5.347, 6.476], [8.022, 1.945, 6.158]]}}, "run_times": ["melt and quench on the learned potential PET-MAD-S 1.6 (with VASP's single points, to correct its pressure), 6 runs (98 to 104 atoms): 10,829 to 18,077 s each on 4 vCPUs (AMD EPYC).", "r²SCAN+rVV10 relaxation in VASP, 6 runs (98 to 104 atoms): 428 to 3,173 s each on 16 vCPUs (AMD EPYC, Intel Xeon).", "r²SCAN response to a field in VASP, 4 runs (98 to 103 atoms): 1,291 to 1,854 s each on 16 vCPUs (AMD EPYC, Intel Xeon).", "r²SCAN response to a field in VASP (again, by damped steps, as the Born charges had missed their sum rule), 3 runs (98 to 103 atoms): 1,855 to 3,766 s each on 16 vCPUs (AMD EPYC, Intel Xeon).", "r²SCAN+rVV10 force constants in VASP, 4 runs (98 to 103 atoms): 1,268 to 1,787 s each on 16 vCPUs (AMD EPYC, Intel Xeon).", "r²SCAN+rVV10 elastic constants in VASP, 6 runs (98 to 104 atoms): 1,467 to 2,840 s each on 16 vCPUs (AMD EPYC, Intel Xeon).", "HSE06 levels in VASP, 4 runs (98 to 103 atoms): 116 to 231 s each on 16 vCPUs (AMD EPYC, Intel Xeon).", "r²SCAN optical spectrum in VASP, 4 runs (98 to 103 atoms): 625 to 752 s each on 16 vCPUs (AMD EPYC, Intel Xeon)."]}